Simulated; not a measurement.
{"formula": "Ag2ZnSiS4", "space_group": "Pmn2_1", "property": "point defect", "of": {"defect": "Ag vacancy"}, "method": {"name": "HSE06 supercell at one k-point, with the atoms held where r²SCAN left them after a search in PBEsol, and corrected for its size", "program": "VASP 6.6.1, with our DFT code for the band gap and the permittivities, and pydefect 0.10.1 for the correction"}, "notes": ["Charges from +1 to −1 were calculated, in a supercell of 48 atoms whose images lie 9.5 Å apart. There, at one mean-value k-point, away from Γ, VASP relaxed seven defect structures with PBEsol, and then, with r²SCAN, the best at each charge that the defect held. A relaxation stops, often at its first step in the second functional, once it is predicted to gain under 4 meV more in the first or 8 meV in the second, and that gain is counted. One that runs out of steps may have up to 50 meV left. The size correction (after Kumagai and Oba) uses a static permittivity of 7.9 to 8.8 by axis.", "The remaining notes are on the crystal's structure and ground state.", "r²SCAN puts Cu's and Ag's filled d levels too high, so such a compound's gap is typically 0.6 to 1.1 eV too narrow, and can close."], "caution": "Some of these results are doubtful; see the notes after them.", "values": {"host_band_gap_eV": 2.54, "stable_charges": [1, -1], "further_charges_may_be_stable": true, "transition_levels": [{"charges": "+1/-1", "above_valence_band_eV": 0.16, "below_conduction_band_eV": 2.38}]}, "structure": {"cell": {"a": 7.321, "b": 7.045, "c": 6.444}, "sites": [["Ag", "4b", 0.2395, 0.1662, 0], ["Zn", "2a", 0, 0.3614, 0.4809], ["Si", "2a", 0, 0.6637, 0.9849], ["S", "2a", 0, 0.3909, 0.8452], ["S", "2a", 0, 0.6522, 0.3152], ["S", "4b", 0.2387, 0.8196, 0.8904]], "relaxed_in": "r²SCAN", "starting_structure": "a calculated one from the Open Quantum Materials Database"}, "ground_state": {"method": "r²SCAN", "program": "our DFT code", "energy_above_hull_meV_per_atom": 14, "magnetic_order": "none"}, "notes_on_the_results": {"notes": ["VASP then ran HSE06 on three of the defect's structures and on the perfect cell, with the atoms held. Those are the states that were stable in r²SCAN or might become so, and the hybrid hasn't tested any other charge. The valence-band top is the perfect cell's highest level, moved by r²SCAN's step from its k-point to the true top, and the gap of 2.5 eV is HSE06's by our DFT code.", "As the Fermi level rises through the gap, the defect's charge goes from +1 to −1. (+1/−1) lies 0.16 eV above the valence-band top and 2.38 eV below the conduction-band bottom. It takes more than one electron at once, but there the charge 0 lies 0.06 eV higher, so near that a negative U isn't shown.", "Counting from the valence-band top, the study from r²SCAN's energies, in the same gap, has (+1/0) not settled; (0/−1) not settled. Not all of that study's levels are settled.", "At a charge of −1, its 4 nearest S (at first 2.52 to 2.59 Å away) move about 0.1 Å inwards. At a charge of +1, its 4 nearest S (at first 2.52 to 2.59 Å away) move by 0.1 to 0.4 Å inwards, and two S have formed a bond of 2.13 Å.", "HSE06 often makes so wide a gap too narrow, by a few tenths of an eV or, in the widest, by over 2 eV, so levels may lie further from one edge or both than is given, and one just inside the true gap may be missed.", "The remaining notes are on the crystal's structure and ground state.", "The crystal lies 14 meV per atom above another structure of this formula, one from the Materials Project in space group Pc."], "on_the_method": {"known_error": "This sort of defect wasn't checked systematically, but donors' levels deeper than 0.1 eV were 0.3 eV from measured ones on average, and anion vacancies' 0.5 eV."}}, "run_times": {"this_property": ["Our DFT code, r²SCAN single point (16 atoms, 36 k-points): 12 s on 4 vCPUs (AMD EPYC).", "Our DFT code, HSE06 single point (16 atoms, 36 k-points): 84 s on 16 vCPUs (AMD EPYC).", "Our DFT code, r²SCAN single point with band energies (16 atoms, 54 k-points, bands at 4 k-points): 16 s on 4 vCPUs (AMD EPYC).", "Our DFT code, r²SCAN DFPT Γ-point phonons, permittivity and Born charges with their ground state (16 atoms, 48 k-points, 150-point k-mesh for the density and further k-points of its own for the field's response): 2.2 min on 16 vCPUs (AMD EPYC).", "pydefect, finite-size charge corrections, 16 runs: 1 to 3 s each on 4 vCPUs (AMD EPYC), summing to 31 s.", "Its runs, timed or not, include those on the perfect crystal, and the semilocal search for the defect's structures."]}}